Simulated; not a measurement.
{"formula": "Fe2TeO6", "space_group": "P4_2/mnm", "property": "core-level binding energy in X-ray photoemission", "of": {"line": "O 1s"}, "method": {"name": "HSE06 without the valence electrons' spin–orbit coupling, with a core electron taken out of one atom in a supercell of 72 atoms, and the valence electrons relaxed (ΔSCF)", "program": "dft", "known_error": "In our tests without moments, this calculation in HSE06 missed 25 measured lines of B to Ti by 0.45 eV on average, mostly on the low side."}, "notes": ["The spins were started in the crystal's antiferromagnetic order, but without its U.", "Counted from the valence band's top, an energy tells as much of that top as of the atom's charge, and a spectrum that is counted from the Fermi level would lie higher.", "The sites of O are numbered as the structure lists them, and a value without a site is the mean over its atoms.", "The energies are the calculation's own, with no measured line to set their scale. In the supercell, the DFT code's search for a lower state of the electrons was off. Satellites, vibrations and surfaces are left out.", "The remaining notes are on the crystal's structure and ground state.", "In our tests on oxides, the gap in r²SCAN with a U missed measured ones by 0.5 eV on average, and was about as often too wide as too narrow.", "r²SCAN+U can choose the wrong magnetic order, or give one to a crystal that really has none."], "values": {"binding_energy_from_the_valence_band_top_eV": 526.96, "binding_energy_from_the_valence_band_top_by_site_eV": {"O1": 526.92, "O2": 526.98}, "counted_from": "the valence band's top"}, "structure": {"cell": {"a": 4.618, "c": 9.126}, "sites": [["Fe", "4e", 0, 0, 0.3348], ["Te", "2a", 0, 0, 0], ["O", "4f", 0.2961, 0.2961, 0], ["O", "8j", 0.3077, 0.3077, 0.3396]], "relaxed_in": "r²SCAN+U (U = 2.5 eV on Fe)", "starting_structure": "a measured one from the Crystallography Open Database"}, "ground_state": {"method": "r²SCAN+U", "program": "dft", "energy_above_hull_meV_per_atom": 0, "magnetic_order": "antiferromagnetic"}, "notes_on_the_results": {"notes": ["The same calculation in plain r²SCAN gives a mean of 528.65 eV. Part of that difference is the core's own, and alike in all of the element's crystals.", "The hole leaves the supercell charged. The DFT code adds 0.34 eV for its periodic images, with the electrons' permittivity of 6.4 to 7.2 that it gives in PBEsol+U."]}, "run_times": {"this_property": ["HSE06 single point (18 atoms, 36 k-points, spin-polarised): 40 s on 16 vCPUs (AMD EPYC).", "PBEsol+U DFPT permittivity and Born charges with their ground state (18 atoms, 100 k-points, 400-point k-mesh for the field's response in a reduced basis, spin-polarised): 2.0 min on 16 vCPUs (AMD EPYC).", "pydefect, image-charge correction: 2 s on 4 vCPUs (AMD EPYC).", "HSE06 ΔSCF core-level binding energy from a ground state and a core-hole run, 2 runs (72 atoms, 9 k-points, spin-polarised): 18 to 20 min each on 32 vCPUs (AMD EPYC).", "r²SCAN+U single point (18 atoms, 36 k-points, spin-polarised): 9 s on 4 vCPUs (AMD EPYC).", "r²SCAN single point (18 atoms, 36 k-points, spin-polarised): 9 s on 4 vCPUs (AMD EPYC).", "r²SCAN ΔSCF core-level binding energy from a ground state and a core-hole run, 2 runs (72 atoms, 9 k-points, spin-polarised): 88 s to 2.3 min each on 16 vCPUs (AMD EPYC).", "Together these used 22 vCPU-hours."]}}